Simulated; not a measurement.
{"formula": "CuHTe", "space_group": "P-1", "property": "optical response and colour of a metal", "method": {"name": "r²SCAN+rVV10", "program": "dft", "known_error": "In our tests on 21 metals, its reflectance near 633 nm missed the measured one by 4 percentage points in the median, but by 19 to 28 in copper, TiN and AuAl₂, and in an earlier test by 38 in VN."}, "notes": ["The spectrum is that of independent particles, without local fields or spin–orbit coupling. The free electrons' damping isn't calculated, but taken as 0.1 eV. The transitions between bands are smeared by 0.1 eV, and their lifetimes, which would smooth peaks and dips, are left out.", "r²SCAN+rVV10 puts the filled d bands of Cu too high, so any transitions from them begin too low, in a true metal by some tenths of an eV. Local fields would change ε most for light polarised perpendicular to its layers.", "The lowest plasmon is taken as the first energy at which ε₁ rises through zero with an ε₂ under 2, or under 5 if that zero is sharp. The strongest peak of energy loss can lie far higher."], "values": {"unscreened_plasma_energy_of_free_electrons_eV": 4.93, "least_unscreened_plasma_energy_over_polarisations_eV": 0.23, "polarisation_of_plasmon_and_onset": "in the direction in which the crystal conducts best", "lowest_plasmon_eV": 2.67, "interband_onset_eV": null, "width_of_clear_window_above_plasmon_eV": 0.0, "reflectance_percent": {"450 nm": 17, "550 nm": 36, "633 nm": 40, "650 nm": 42}, "permittivity_at_633_nm": {"ε1": -0.49, "ε2": 1.5}, "dip_in_reflectance": {"wavelength_nm": 450, "reflectance_percent": 17}, "interband_ε2": {"0.5 eV": 14, "0.75 eV": 6.7, "1 eV": 3.9, "1.25 eV": 2.0, "1.5 eV": 1.6, "2 eV": 1.1, "3 eV": 2.5, "5 eV": 11}, "plasmonic_quality_−ε1/ε2_at_633_nm": 0.34, "colour_CIELAB": {"L*": 66, "a*": -3, "b*": 24, "C*": 24}, "sunlight_absorbed_by_an_opaque_piece_percent": 51, "daylight_through_a_10_nm_film_percent": 71, "width_of_hyperbolic_range_eV": 2.21, "absorption_of_a_small_sphere_in_water_um2_per_um3": {"400 to 700 nm": 19, "700 to 1350 nm": 13}, "mean_interband_ε2_from_800_to_2500_nm": 4.8}, "structure": {"cell": {"a": 3.202, "b": 3.99, "c": 9.199, "alpha": 102.53, "beta": 99.82, "gamma": 90.04}, "sites": [["Cu", "2i", 0.2358, 0.235, 0.4705], ["H", "2i", 0.434, 0.9896, 0.0286], ["Te", "2i", 0.1434, 0.6415, 0.2839]], "relaxed_in": "r²SCAN+rVV10", "starting_structure": "a calculated one from the Open Quantum Materials Database"}, "ground_state": {"method": "r²SCAN+rVV10", "program": "dft", "energy_above_hull_meV_per_atom": 18, "magnetic_order": "none"}, "notes_on_the_results": {"notes": ["A reflectance is a flat surface's at normal incidence, and the colour is that of its mirror reflection in daylight. They and ε are means over polarisations. The film is free-standing, and the sunlight is AM1.5G. The sphere is far smaller than the wavelength, and a value for a range is a mean over photon energy. The dip is the lowest clear local minimum from 390 to 750 nm, and its place is only rough.", "The crystal is so anisotropic that the film is calculated from the whole tensor of ε, and not from its mean. The film's value is the daylight that passes through flat grains which are much wider than the wavelength, averaged over all their orientations, for unpolarised light that falls face on. A single crystal 10 nm thick would pass 55 to 85%, depending on its orientation. A film whose grains are far smaller than its thickness would pass 68%, by Bruggeman's effective medium. We haven't tested either model of the grains against a measured film, and grains of a size between them can give a value outside both.", "The free electrons' plasma energy is 4.93 eV (7.2 along a, 4.5 along b and 0.2 perpendicular to the ab plane). The plasmon is given for light polarised in the direction in which the crystal conducts best. With the transitions between bands, the lowest plasmon lies at 2.67 eV, where that polarisation's ε₁ rises through zero and ε₂, with the free electrons' part, is 1.7.", "Up to 8 eV, the mean ε₂ of the transitions between bands has local peaks of 15 at 0.4 eV, 14 at 4.7 eV and 6.2 at 7.0 eV. For light polarised in the direction in which the crystal conducts best, the ε₂ of the transitions between bands is already over 1 at 0.3 eV, the lowest energy that is looked at, so no onset is given. It is over 1 at the plasmon, so no clear window, in which it would stay under 1, opens there.", "At 633 nm, by axis, ε is −9.1 + 2.6i along a, 0.24 + 1.4i along b and 7.4 + 0.33i perpendicular to the ab plane. Depending on the polarisation, the reflectance runs from 14 to 85%, a contrast of 71 points.", "Between 0.5 and 5 eV, a small sphere of it in water absorbs with its most prominent peak at 2.35 eV, where its cross-section for each volume is 53 μm² per μm³ and ε is −3.5 + 1.7i for the polarisation that absorbs most. The sphere's plasmon needs ε₁ near −3.5 and a small ε₂.", "From 0.3 eV, the lowest energy that is looked at, to 2.51 eV the crystal is hyperbolic: ε₁ is negative for one polarisation and positive for another, and in both larger in size than ε₂. The loss matters least at 1.43 eV, where ε is −22 + 4.3i along a and 6.4 + 1.2i perpendicular to the ab plane. Its upper end is set by the negative ε₁, and just beyond it ε is −1.6 + 1.7i along a."]}, "run_times": {"this_property": ["r²SCAN+rVV10 single point with independent-particle optics (6 atoms, 528 k-points, 264-point k-mesh for the optics, 71 bands, k·p interpolation between the k-points): 23 s on 16 vCPUs (AMD EPYC)."]}}